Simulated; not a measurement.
{"formula": "ScZrCoNi", "space_group": "F-43m", "property": "orbital make-up of the electronic states", "method": {"name": "r²SCAN, with Löwdin's projections of the states", "program": "our DFT code", "known_error": "In our tests on 61 crystals, our DFT code and VASP agreed within 0.05 eV on a centre and 1 point on a share nine times in ten, but another choice of orbitals often changes a share by 10 to 60% of itself, and typically moves a centre by 0.1 eV, or by 0.3 for an early metal's d and 0.7 for a metal's p."}, "notes": ["Our DFT code projects the states on free atoms' orbitals, made orthogonal by Löwdin's method, and our own script averages over energy, so counts and shares are approximate.", "A shell's centre is the mean energy of the middle 80% of its filled states, over all its element's atoms, and its marks are the means around their 10% and 90% points. Its count includes its share of the bonds, so a formally empty shell has one too.", "Energies are from the Fermi level, and states are counted down to −12 eV, or −17 for Sc 3d and Zr 4d. A shell may have gaps between its marks, so its centre is a mean and needn't be a level. Weight in a distant band can pull a mark far out, and the centre too.", "Densities of states are of both spins, and are converged to about 5%, except beside narrow peaks and in dips. Those at the Fermi level are averaged over about 0.1 eV, so beside a steep edge they take in its tail.", "The rest of the states lies in shells that aren't named, such as most elements' outer s, or in no orbital, as between the atoms. Most metals' empty p shells aren't projected on, so their neighbours' counts and shares take in part of that weight.", "The d shell of Sc is wide enough to take in part of the neighbours' states, so its weight in the filled states and at the Fermi level can be too high.", "The remaining notes are on the crystal's structure and ground state.", "r²SCAN puts the magnetic metals Cr, Fe and Co too low in energy beside many of their compounds, so one that has been made can seem unstable, most of all where that element is among its competing phases.", "r²SCAN can give a metal moments that are too large, or that the real one lacks, and can choose the wrong order."], "caution": "The crystal's structure or ground state is in some doubt; see the notes after the results.", "values": {"filled_shells": {"Sc 3d": {"electrons_per_atom": 1.9, "centre_eV": -2.28, "lower_mark_eV": -4.1, "upper_mark_eV": -0.6}, "Zr 4d": {"electrons_per_atom": 3.3, "centre_eV": -2.41, "lower_mark_eV": -4.1, "upper_mark_eV": -0.6}, "Co 3d": {"electrons_per_atom": 7.8, "centre_eV": -2.34, "lower_mark_eV": -3.6, "upper_mark_eV": -1.3}, "Ni 3d": {"electrons_per_atom": 8.8, "centre_eV": -2.53, "lower_mark_eV": -3.4, "upper_mark_eV": -1.5}}, "states_at_the_fermi_level_per_eV_per_atom": 0.74, "mean_states_per_eV_per_atom_in_ranges_from_the_fermi_level": {"−1.5 to 0 eV": 0.66, "−0.3 to 0 eV": 0.47, "0 to 0.3 eV": 0.95, "0 to 1.5 eV": 0.93}, "shares_at_the_fermi_level_percent": {"Ni 3d": 26, "Zr 4d": 26, "Sc 3d": 17, "Co 3d": 13, "the rest": 18}, "states_at_the_fermi_level_per_eV_per_atom_of_its_element": {"Sc 3d": 0.52, "Zr 4d": 0.77, "Co 3d": 0.38, "Ni 3d": 0.78}}, "structure": {"cell": {"a": 6.364}, "sites": [["Sc", "4a", 0, 0, 0], ["Zr", "4b", 0.5, 0.5, 0.5], ["Co", "4c", 0.25, 0.25, 0.25], ["Ni", "4d", 0.75, 0.75, 0.75]], "relaxed_in": "r²SCAN", "starting_structure": "a calculated one from the Alexandria database"}, "ground_state": {"method": "r²SCAN", "program": "our DFT code", "energy_above_hull_meV_per_atom": 59, "magnetic_order": "antiferromagnetic", "kind_of_order_is_decided_in_this_method": false}, "notes_on_the_results": {"notes": ["Within 1.5 eV of the Fermi level the density of states, per eV and atom and averaged over about 0.1 eV, is highest (1.92) at the lower end of that range. Within 1.5 eV of the Fermi level it is lowest (0.40) at −0.30 eV.", "The remaining notes are on the crystal's structure and ground state.", "The magnetic order is undecided, since the lowest states are too close to rank with confidence.", "In its magnetic order, a distortion strains the crystal by up to 1.5%, which is averaged out in the structure that is given."]}, "run_times": {"this_property": ["Our DFT code, r²SCAN single point with density of states (16 atoms, 192 k-points, 1,125-point k-mesh for the density of states, spin-polarised): 1.7 min on 16 vCPUs (AMD EPYC)."]}}